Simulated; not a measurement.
{"formula": "RbBF4", "space_group": "Pnma", "property": "Seebeck coefficient against doping and temperature", "of": {"carriers": "electrons"}, "method": {"name": "Boltzmann equation at a constant relaxation time, on r²SCAN's bands with spin–orbit coupling", "program": "Our DFT code and BoltzTraP2 26.3.1", "known_error": "In our only tests with gaps over 1 eV in r²SCAN, on three oxides and TiCoSb, whose gaps reach 2.2 eV, it fell short of all 14 measured coefficients, typically by a third. Our checks add no k-points between the lines that a note describes, so a value can occasionally be off by several times what they show, above all where many bands cross near an edge, as in a supercell."}, "notes": ["Each mass is that of one parabolic band with as many electrons and the same conductivity or Seebeck coefficient.", "The values without an axis are for grains of all orientations side by side.", "While one sign of carrier conducts, the coefficient depends on how the relaxation time changes with energy, and not on its length. The second set of values has scattering in proportion to the density of states, which in doped crystals missed measurements by more, nearly always falling short, and sometimes had the wrong sign.", "The highest power factor is sought among the dopings of 10¹⁷ to 10²¹ per cm³ that give the coefficient the carriers' own sign, and leave the Fermi level within 0.5 eV of the gap.", "Doping only moves the Fermi level in the static crystal's bands, which is crude at 10²¹ per cm³. Phonon drag and polarons are left out, and whether the crystal can be so doped or so heated isn't calculated.", "The remaining notes are on the crystal's structure and ground state.", "The gap of a halide in r²SCAN is typically 25 to 35% too narrow, by our tests."], "caution": "The crystal's structure or ground state is in some doubt; see the notes after the results.", "values": {"net_doping_per_cm3": [1e+18, 1e+19, 1e+20, 1e+21], "seebeck_coefficient_microvolt_per_K": {"300 K": [-422, -229, -77, null], "600 K": [-511, -315, -137, null], "900 K": [-564, -367, -180, null]}, "seebeck_coefficient_with_scattering_by_density_of_states_microvolt_per_K": {"300 K": [-378, -189, -53, null], "600 K": [-466, -271, -101, null], "900 K": [-518, -321, -140, null]}, "seebeck_coefficient_by_axis_microvolt_per_K": {"a": {"300 K": [null, null, -77, null], "600 K": [null, null, -137, null], "900 K": [-564, -367, -180, null]}, "b": {"300 K": [null, null, -77, null], "600 K": [-511, -315, -136, null], "900 K": [-564, -367, -180, null]}, "c": {"300 K": [-422, -229, -77, null], "600 K": [-511, -315, -137, null], "900 K": [-564, -367, -180, null]}}, "conductivity_over_relaxation_time_1e18_per_ohm_m_s": {"300 K": [null, null, 4.8, null], "600 K": [0.048, 0.48, 4.7, null], "900 K": [0.047, 0.47, 4.7, null]}, "conductivity_over_relaxation_time_by_axis_1e18_per_ohm_m_s": {"a": {"300 K": [null, null, 4.7, null], "600 K": [null, null, 4.7, null], "900 K": [0.047, 0.47, 4.6, null]}, "b": {"300 K": [null, null, 4.9, null], "600 K": [0.049, 0.49, 4.9, null], "900 K": [0.049, 0.49, 4.8, null]}, "c": {"300 K": [0.048, 0.48, 4.7, null], "600 K": [0.048, 0.48, 4.7, null], "900 K": [0.047, 0.47, 4.6, null]}}, "fermi_level_above_the_conduction_band_bottom_eV": {"300 K": [-0.06, 0.01, 0.13, null], "600 K": [-0.18, -0.05, 0.11, null], "900 K": [-0.31, -0.13, 0.09, null]}, "conductivity_mass_in_electron_masses": {"300 K": [null, null, 0.59, null], "600 K": [0.59, 0.59, 0.59, null], "900 K": [0.59, 0.6, 0.6, null]}, "seebeck_mass_in_electron_masses": {"300 K": [0.57, 0.57, 0.57, null], "600 K": [0.57, 0.57, 0.58, null], "900 K": [0.58, 0.58, 0.58, null]}, "highest_power_factor_over_relaxation_time_1e10_W_per_m_K2_s": {"300 K": null, "600 K": 8.9, "900 K": 16}, "doping_at_that_power_factor_per_cm3": {"300 K": null, "600 K": 1e+20, "900 K": 2e+20}, "seebeck_coefficient_at_that_power_factor_microvolt_per_K": {"300 K": null, "600 K": -132, "900 K": -132}, "gap_of_these_bands_eV": 8.94}, "structure": {"cell": {"a": 9.089, "b": 5.514, "c": 7.246}, "sites": [["Rb", "4c", 0.1858, 0.25, 0.1601], ["B", "4c", 0.0617, 0.25, 0.6934], ["F", "4c", 0.173, 0.25, 0.5599], ["F", "4c", 0.4228, 0.25, 0.8882], ["F", "8d", 0.0772, 0.0428, 0.8057]], "relaxed_in": "r²SCAN", "starting_structure": "a calculated one from the Materials Project"}, "ground_state": {"method": "r²SCAN", "program": "our DFT code", "energy_above_hull_meV_per_atom": 0, "magnetic_order": "none"}, "notes_on_the_results": {"notes": ["The bands have a gap of 8.94 eV, against a gap of 8.95 eV without spin–orbit coupling.", "Within 0.3 eV of their bottom, the conduction bands have minima at Γ (one valley).", "The sums count the calculated bands' states within 1.2 eV of the band edges, with BoltzTraP2's limit on the Fermi function's argument (fd._FD_XMAX) set to 60. For the second set, our script finds the mean squared velocity at each energy in bins of 0.005 meV, on up to eight randomly shifted k-meshes.", "BoltzTraP2 interpolated the bands from 254 k-points that symmetry leaves distinct, and misses further points near the edges by about 1 meV. The crystal's lattice planes lie up to 9.1 Å apart, so each k-point near a band edge was put on a line of 12 across the zone, at right angles to those planes. As a check, the sums were repeated with lines of half as many, and with a Fourier series that is smoother from one line to the next, each time with other random shifts. That changes the given tables of Seebeck coefficients and conductivities by 5% or less, with a coefficient's size taken as at least 86 μV/K and at most 500. Any that it changes by over 5%, or doesn't give, is null, as is an axis's coefficient wherever its conductivity is. So is any mass or power factor that rests on one, or itself changes by over 10%, or whose best doping isn't settled.", "A Seebeck coefficient is also null where the Fermi level would lie over 0.5 eV beyond the gap, which wasn't calculated.", "The remaining notes are on the crystal's structure and ground state.", "Only estimates put some other structures of this formula higher, so one may still be lower. They rest partly on a stored DFT result in ABINIT's r²SCAN, shifted by a fit to the scale of our DFT code's r²SCAN, and partly on a structure that a learned potential relaxed, and DFT didn't."]}, "run_times": {"this_property": ["Our DFT code, r²SCAN+SOC single point with band energies, 3 runs (24 atoms, 36 k-points): from 15 s (bands at 21 k-points) to 38 s (bands at 65 k-points) on 16 vCPUs (AMD EPYC), summing to 74 s.", "Our DFT code, r²SCAN+SOC single point with band energies (24 atoms, 36 k-points, bands at 180 k-points): 58 s on 16 vCPUs (Intel Xeon).", "BoltzTraP2, band interpolation and Boltzmann transport, 3 runs (24 atoms, 26 bands): from 27 s to 31 s (both of those: 254 irreducible k-points) on 4 vCPUs (AMD EPYC), summing to 85 s.", "BoltzTraP2, band interpolation and search for valleys (24 atoms, 26 bands, 80 irreducible k-points): 3 s on 4 vCPUs (Intel Xeon).", "Together these used 41 vCPU-minutes."]}}